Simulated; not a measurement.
{"material": "amorphous SiO₂/largely crystalline HfO₂ with an oxide layer of Ti, at 10.9×10¹⁴ cations/cm²", "family": "thinner and thicker dipole layers between amorphous silica and largely crystalline hafnia", "design": {"dopant": "Ti", "codopant": null, "share": 50, "cations": 12}, "added_cations_1e14_per_cm2": {"Ti": 10.88}, "method": "Learned potentials made this structure. NEP89 quenched the two films, and PET-MAD relaxed them, and then, with every mass set to 25 u, melted the middle of the stack at 5000 K, held it at 3200 K for 4.5 ps, cooled it to 1400 K in 9 ps and then to 100 K, and relaxed it. r²SCAN at 500 eV (PAW, Γ point, dipole correction) then relaxed it for up to 12 steps, towards 0.12 eV/Å. Atoms tagged 0 stayed where the potentials put them, and those tagged 2 moved as one body. The undoped stacks' and crystalline oxides' values were calculated beforehand in the DFT code, with the same PAW files. A threshold shift is the vacuum step of a blank, which is the same stack with a layer of HfO₂, less this stack's. The blank's layer has as many cations as this one. What HSE06 adds to the blank is taken from a blank with eight. No cell was tested for whether bonds still join the silica to the hafnia.", "check_against_measurements": "At this dose the method failed its check. With La, Al and Y, mean shifts from the blank were 0.37 V off, where predicting no shift gives 0.29, though the three came out in the measured order. From the stack with no layer, which wasn't the check's zero, they were 0.20 V off. The measured values were interpolated or scaled from other doses, and the other elements and quantities are unchecked at this one. Measured with Ti alone, in other stacks: about +0.25 V for 1 nm of its oxide (Maeng et al., Applied Physics Letters 96, 082905, 2010).", "limits": "There is no silicon channel, gate metal or fixed charge, and the layer was put at the interface by hand. The potentials have no explicit long-range electrostatics. PET-MAD's energies favour large dipoles more than r²SCAN's do, so it probably exaggerates differences between layers. The slab's free faces can set its gap. The melt's height is fixed by an assumed volume for each oxide, which the added thickness mostly repeats.", "note": "This is one small glass. Its step scatters from glass to glass by 0.6 to 1.2 V, depending on the layer, so only the mean of many is a prediction. A state's shares are as the DFT code divides it among the atoms, and another division would give other shares.", "zero_of_the_shifts": "The blank only adds HfO₂ to HfO₂, which should shift nothing, yet its vacuum step lies 0.41 ± 0.05 V from that of the stack with no layer, for an unknown cause. So the zero of these shifts is unsure by about that much, and those from the blank were mostly more negative than the measured ones. This layer's mean shift is negative from the blank and positive from the stack with no layer, so the calculation doesn't show which way it moves a threshold.", "threshold_shift_of_all_cells_V": {"mean": -0.198, "standard_error": 0.073, "cells": 126, "mean_from_the_stack_with_no_layer": 0.211}, "r2SCAN": {"vacuum_step_hafnia_less_silica_eV": -1.546, "slab_gap_eV": 3.161, "highest_filled_state_shares": {"Si": 0.0, "O": 0.96, "Hf": 0.04, "Ti": 0.0}, "lowest_empty_state_shares": {"Si": 0.0, "O": 0.21, "Hf": 0.02, "Ti": 0.78}, "threshold_shift_V": -0.177, "largest_force_left_eV_per_angstrom": 0.075, "dopants": {"Ti": {"effective_coordination_number": 4.43, "oxygen_bond_angstrom": 1.88, "share_of_its_oxygens_on_Si": 0.32, "share_of_its_oxygens_on_Hf": 0.38}}, "Si_O_Si_bridges": 42, "oxygens_on_one_Si": 12, "O_O_bonds": 0}, "structure_from_the_learned_potentials": {"cell_angstrom": [10.5, 10.5, 30.0], "elements": "Si Si O O Si O O Si O Si Si Si O O O O Si Si O O O O Si O O O O O Si O Si O O O O O Si O Si O Si O O O O O O O O O Si O Si Si Si Si O Si O O O O O Si Si O O O O O O Si O O O O O O Hf O O O O O Hf O O Hf O Hf O O Hf O O O Hf Hf O Hf Hf O O Hf O O O O Hf Hf O Hf Hf Hf O O O O Hf O O O O O O O Hf O Hf Hf O O Hf O O O O Hf Hf Hf O Hf O O O O O O O O O Ti O O O O Ti O O Ti Ti O O Ti O O O O O Ti Ti Ti O O Ti O Ti O Ti Ti", "tags": "100111101110010111010010101001011010100111000111111010001110000100111010112212212112222221111121121222211212222121211112221111112122212121211122111111111111111111111111111111111111", "positions_angstrom": [[6.46, 3.775, 13.297], [10.06, 7.42, 6.198], [2.42, 7.739, 7.336], [3.634, 8.174, 9.689], [9.988, 2.464, 14.797], [0.611, 3.492, 9.3], [6.132, 5.777, 9.886], [6.4, 3.985, 6.744], [8.04, 1.097, 10.496], [2.401, 1.636, 11.79], [8.166, 2.522, 11.225], [7.18, 6.887, 5.892], [9.618, 8.591, 7.25], [3.236, 0.662, 14.984], [2.889, 2.609, 8.26], [0.625, 9.434, 9.688], [0.532, 3.7, 10.895], [7.39, 4.835, 9.446], [6.654, 5.325, 5.802], [0.391, 5.258, 11.253], [2.307, 5.9, 5.541], [6.117, 7.909, 5.161], [4.949, 5.248, 10.887], [0.992, 3.598, 6.734], [4.123, 4.223, 9.929], [8.722, 7.001, 5.332], [9.743, 7.613, 10.86], [6.251, 1.048, 8.308], [8.091, 9.01, 7.614], [5.595, 4.564, 12.197], [3.432, 8.661, 8.187], [2.123, 0.851, 10.422], [3.992, 1.526, 12.082], [0.709, 1.144, 8.182], [7.281, 3.492, 10.312], [4.889, 4.062, 7.314], [9.484, 6.077, 11.169], [2.571, 5.163, 8.015], [4.986, 8.916, 5.786], [1.761, 7.941, 11.552], [1.548, 0.118, 9.112], [4.015, 8.987, 12.203], [0.806, 8.001, 5.294], [0.138, 6.085, 6.959], [6.625, 2.439, 6.163], [5.438, 2.978, 14.278], [5.324, 5.917, 19.181], [8.665, 5.828, 12.543], [9.719, 2.884, 11.382], [8.75, 5.572, 9.818], [3.339, 7.855, 11.243], [2.778, 10.134, 8.179], [0.385, 8.692, 11.114], [1.266, 2.675, 8.069], [3.678, 4.028, 8.38], [6.469, 0.862, 6.683], [3.991, 6.405, 11.48], [1.68, 0.641, 14.591], [7.192, 4.675, 14.47], [7.447, 4.266, 7.944], [7.717, 10.283, 6.627], [4.834, 8.659, 7.392], [3.55, 8.438, 5.099], [6.962, 0.293, 9.595], [1.484, 5.181, 6.789], [7.299, 7.582, 7.377], [1.85, 3.142, 11.649], [7.79, 9.493, 9.107], [10.318, 9.622, 12.297], [5.354, 0.035, 5.758], [5.802, 10.361, 10.621], [2.321, 7.546, 5.722], [0.036, 2.749, 18.945], [7.823, 0.808, 21.232], [3.634, 4.315, 24.85], [6.08, 7.809, 24.897], [10.34, 4.246, 21.075], [6.399, 6.057, 23.085], [7.516, 0.809, 23.365], [9.882, 8.789, 18.888], [3.678, 6.054, 22.889], [4.967, 9.989, 18.994], [4.76, 5.498, 16.109], [8.933, 9.557, 22.888], [7.517, 4.308, 23.371], [8.887, 7.81, 24.846], [3.633, 0.81, 24.84], [2.268, 7.806, 23.367], [6.075, 0.805, 24.89], [1.288, 4.349, 19.673], [5.054, 0.775, 21.121], [2.524, 2.746, 19.293], [3.781, 9.592, 20.741], [9.071, 2.698, 16.122], [8.881, 0.811, 24.842], [7.844, 7.734, 21.259], [1.175, 7.707, 19.451], [10.181, 6.057, 24.474], [10.298, 0.658, 20.54], [2.268, 4.308, 23.371], [4.933, 9.555, 24.469], [6.398, 2.559, 23.083], [1.153, 9.558, 23.087], [6.514, 4.302, 19.508], [10.406, 7.728, 21.036], [6.078, 4.304, 24.901], [5.004, 7.946, 17.466], [8.927, 2.562, 22.889], [4.93, 6.056, 24.477], [2.265, 0.809, 23.369], [3.678, 2.565, 22.89], [9.087, 6.047, 20.818], [7.519, 7.807, 23.37], [3.957, 2.566, 20.786], [1.149, 6.057, 23.08], [2.502, 0.858, 21.06], [8.479, 9.734, 15.711], [7.88, 6.143, 19.132], [9.328, 2.444, 20.851], [8.885, 4.315, 24.847], [3.681, 9.555, 22.884], [1.148, 2.558, 23.08], [7.876, 7.951, 17.378], [5.04, 7.932, 20.628], [2.522, 4.35, 21.269], [2.211, 9.439, 19.306], [1.451, 0.968, 19.104], [10.332, 7.024, 14.464], [10.18, 9.557, 24.476], [3.952, 6.107, 20.737], [0.83, 7.805, 24.897], [0.824, 0.809, 24.898], [4.93, 2.558, 24.476], [5.426, 2.548, 19.322], [0.828, 4.305, 24.897], [7.77, 4.388, 21.197], [3.637, 7.808, 24.839], [6.481, 0.848, 19.63], [10.179, 2.558, 24.474], [6.298, 7.704, 18.954], [2.818, 0.67, 17.638], [9.078, 9.376, 20.766], [6.404, 9.556, 23.077], [8.927, 6.059, 22.888], [9.395, 1.214, 13.924], [0.847, 9.727, 14.86], [0.948, 1.92, 15.285], [5.617, 7.957, 14.793], [10.176, 0.546, 17.722], [5.483, 10.381, 16.226], [4.946, 2.548, 16.585], [9.466, 9.891, 13.878], [5.017, 4.326, 21.031], [7.442, 2.655, 12.664], [10.07, 3.944, 14.13], [7.85, 9.165, 13.415], [4.869, 1.404, 15.248], [5.853, 0.266, 13.795], [2.45, 6.04, 19.287], [9.195, 5.537, 14.323], [9.245, 6.672, 17.621], [10.384, 5.899, 19.109], [8.014, 2.596, 19.353], [3.986, 9.853, 17.322], [6.868, 4.18, 17.487], [0.534, 7.394, 17.125], [2.926, 8.651, 16.395], [9.007, 5.64, 16.265], [1.651, 0.897, 12.997], [8.68, 9.709, 17.599], [4.968, 0.006, 12.186], [1.273, 7.797, 15.448], [7.658, 0.796, 17.732], [2.64, 6.793, 14.906], [4.265, 7.225, 15.826], [2.561, 7.785, 21.21], [6.716, 9.382, 14.83], [7.534, 9.488, 19.371], [5.888, 4.11, 16.033], [9.078, 2.044, 17.77]]}, "structure_after_r2SCAN": {"cell_angstrom": [10.5, 10.5, 30.0], "elements": "Si Si O O Si O O Si O Si Si Si O O O O Si Si O O O O Si O O O O O Si O Si O O O O O Si O Si O Si O O O O O O O O O Si O Si Si Si Si O Si O O O O O Si Si O O O O O O Si O O O O O O Hf O O O O O Hf O O Hf O Hf O O Hf O O O Hf Hf O Hf Hf O O Hf O O O O Hf Hf O Hf Hf Hf O O O O Hf O O O O O O O Hf O Hf Hf O O Hf O O O O Hf Hf Hf O Hf O O O O O O O O O Ti O O O O Ti O O Ti Ti O O Ti O O O O O Ti Ti Ti O O Ti O Ti O Ti Ti", "tags": "100111101110010111010010101001011010100111000111111010001110000100111010112212212112222221111121121222211212222121211112221111112122212121211122111111111111111111111111111111111111", "positions_angstrom": [[6.412, 3.68, 13.322], [10.06, 7.42, 6.198], [2.42, 7.739, 7.336], [3.635, 8.157, 9.685], [9.848, 2.299, 14.84], [0.631, 3.478, 9.322], [6.153, 5.728, 9.949], [6.4, 3.985, 6.744], [8.041, 1.048, 10.5], [2.354, 1.556, 11.827], [8.158, 2.474, 11.228], [7.18, 6.887, 5.892], [9.618, 8.591, 7.25], [3.112, 0.525, 14.969], [2.889, 2.609, 8.26], [0.6, 9.439, 9.705], [0.533, 3.65, 10.921], [7.392, 4.783, 9.466], [6.654, 5.325, 5.802], [0.401, 5.204, 11.304], [2.307, 5.9, 5.541], [6.117, 7.909, 5.161], [4.941, 5.198, 10.915], [0.992, 3.598, 6.734], [4.12, 4.202, 9.928], [8.722, 7.001, 5.332], [9.751, 7.532, 10.824], [6.251, 1.048, 8.308], [8.091, 9.01, 7.614], [5.529, 4.465, 12.231], [3.432, 8.661, 8.187], [2.143, 0.822, 10.422], [3.933, 1.445, 12.184], [0.709, 1.144, 8.182], [7.261, 3.424, 10.304], [4.889, 4.062, 7.314], [9.49, 6.006, 11.187], [2.571, 5.163, 8.015], [4.986, 8.916, 5.786], [1.752, 7.926, 11.541], [1.54, 0.109, 9.113], [4.012, 8.933, 12.213], [0.806, 8.001, 5.294], [0.138, 6.085, 6.959], [6.625, 2.439, 6.163], [5.446, 2.83, 14.316], [5.173, 5.664, 19.226], [8.65, 5.745, 12.548], [9.709, 2.837, 11.386], [8.773, 5.472, 9.84], [3.331, 7.821, 11.233], [2.778, 10.134, 8.179], [0.358, 8.643, 11.103], [1.266, 2.675, 8.069], [3.678, 4.028, 8.38], [6.469, 0.862, 6.683], [3.983, 6.371, 11.481], [1.555, 0.507, 14.574], [7.11, 4.611, 14.49], [7.447, 4.266, 7.944], [7.717, 10.283, 6.627], [4.834, 8.659, 7.392], [3.55, 8.438, 5.099], [6.941, 0.277, 9.599], [1.484, 5.181, 6.789], [7.299, 7.582, 7.377], [1.83, 3.072, 11.694], [7.758, 9.472, 9.106], [10.223, 9.503, 12.313], [5.354, 0.035, 5.758], [5.766, 10.38, 10.624], [2.321, 7.546, 5.722], [-0.128, 2.498, 18.999], [7.671, 0.558, 21.288], [3.488, 4.054, 24.903], [5.933, 7.548, 24.951], [10.198, 3.997, 21.122], [6.253, 5.797, 23.139], [7.37, 0.549, 23.419], [9.712, 8.539, 18.951], [3.532, 5.793, 22.943], [4.767, 9.825, 19.05], [4.654, 5.365, 16.138], [8.786, 9.296, 22.942], [7.37, 4.048, 23.425], [8.74, 7.549, 24.9], [3.487, 0.549, 24.894], [2.121, 7.546, 23.421], [5.928, 0.544, 24.944], [1.142, 4.1, 19.719], [4.909, 0.533, 21.201], [2.362, 2.486, 19.362], [3.627, 9.349, 20.793], [8.928, 2.483, 16.171], [8.734, 0.551, 24.895], [7.685, 7.471, 21.304], [1.029, 7.466, 19.51], [10.034, 5.796, 24.528], [10.131, 0.406, 20.589], [2.121, 4.048, 23.425], [4.786, 9.294, 24.522], [6.252, 2.299, 23.137], [1.006, 9.297, 23.141], [6.356, 4.044, 19.555], [10.254, 7.479, 21.091], [5.932, 4.044, 24.954], [4.864, 7.766, 17.525], [8.78, 2.302, 22.943], [4.784, 5.795, 24.53], [2.118, 0.548, 23.423], [3.531, 2.304, 22.944], [8.939, 5.796, 20.869], [7.373, 7.546, 23.424], [3.804, 2.318, 20.843], [1.002, 5.796, 23.134], [2.35, 0.603, 21.118], [8.337, 9.546, 15.756], [7.737, 5.893, 19.173], [9.166, 2.205, 20.902], [8.738, 4.054, 24.9], [3.534, 9.294, 22.938], [1.001, 2.297, 23.133], [7.741, 7.712, 17.417], [4.887, 7.698, 20.638], [2.377, 4.101, 21.315], [2.044, 9.206, 19.363], [1.287, 0.722, 19.164], [10.184, 6.915, 14.542], [10.033, 9.296, 24.53], [3.803, 5.86, 20.782], [0.683, 7.544, 24.95], [0.677, 0.548, 24.952], [4.783, 2.297, 24.529], [5.262, 2.298, 19.366], [0.681, 4.044, 24.951], [7.625, 4.125, 21.242], [3.49, 7.547, 24.893], [6.32, 0.605, 19.698], [10.032, 2.297, 24.527], [6.171, 7.427, 18.999], [2.622, 0.458, 17.659], [8.912, 9.125, 20.818], [6.257, 9.295, 23.131], [8.78, 5.799, 22.942], [9.263, 1.042, 13.964], [0.728, 9.595, 14.863], [0.825, 1.777, 15.292], [5.471, 7.835, 14.832], [10.013, 0.3, 17.77], [5.324, 10.264, 16.272], [4.694, 2.474, 16.566], [9.355, 9.721, 13.886], [4.873, 4.076, 21.078], [7.429, 2.608, 12.667], [9.919, 3.786, 14.183], [7.729, 8.993, 13.444], [4.737, 1.273, 15.276], [5.8, 0.164, 13.85], [2.302, 5.797, 19.343], [9.073, 5.4, 14.35], [9.131, 6.448, 17.676], [10.242, 5.661, 19.16], [7.851, 2.346, 19.4], [3.845, 9.693, 17.37], [6.721, 3.949, 17.521], [0.419, 7.204, 17.194], [2.794, 8.497, 16.422], [8.924, 5.429, 16.308], [1.538, 0.79, 12.979], [8.52, 9.474, 17.653], [4.957, -0.046, 12.214], [1.146, 7.646, 15.515], [7.503, 0.556, 17.785], [2.49, 6.62, 14.972], [4.134, 7.09, 15.866], [2.417, 7.538, 21.26], [6.603, 9.24, 14.862], [7.355, 9.241, 19.424], [5.758, 3.968, 16.057], [8.928, 1.801, 17.819]]}, "run_times": ["melt and quench of 2 cells with the learned potential PET-MAD, 64 runs (180 atoms): 2,387 to 5,662 s each on 4 vCPUs (AMD EPYC, Intel Xeon).", "r²SCAN relaxation, 128 runs (180 atoms): 97 to 650 s each on 16 vCPUs (AMD EPYC, Intel Xeon).", "HSE06 single point, 4 runs (180 atoms): 464 to 600 s each on 16 vCPUs (AMD EPYC)."]}